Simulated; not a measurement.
{"material": "amorphous Ga₂₆Te₆₅Se₉", "family": "selector and phase-change alloys", "design": {"base": "Te", "second": "Ga", "second_percent": 26, "third": "Se", "third_percent": 9, "fourth": null, "fourth_percent": 0}, "nominal_atomic_percent": {"Ga": 26.0, "Se": 9.0, "Te": 65.0}, "method": "One cell of this glass, which learned potentials quenched from the melt and DFT then relaxed. One cell's values scatter about the glass's. The melts were cooled under a load, which was chosen to bring six trial glasses near their measured densities. So fast a quench leaves more disorder than a real glass has, and the composition may really crystallise or unmix. VASP then calculated the cells in r²SCAN+rVV10 at one k-point, without spin. A cell counts as relaxed if no force is over 0.15 eV/Å. A learned potential proposes how the ions follow a strain or a field, and directions in which it slides are pinned. That can leave one cell's modulus a fifth too high. The moduli are Voigt's averages, an upper bound. Neighbours are counted within 0.4 Å of the sum of their covalent radii but not across four-membered rings, and their means are over the atoms. The mean bond length averages each kind of bond's median. The formation energy is from the elements' crystals and molecules, whose runs had their own cutoff and k-meshes, with no correction. The electrons' responses are plain r²SCAN's. The spectrum is of independent electrons on a finer mesh, with the empty bands raised by HSE06's shift. Tauc's line is fitted where α is 100,000 to 400,000 per cm. The index is at 1550 nm, from that spectrum alone. The index leaves out the defects' absorption, below the Tauc gap or under 0.25 eV in r²SCAN. A nearly gapless cell's index can be a fifth from the others'.", "check_against_measurements": {"summary": "Against measurements on chalcogenide films and glasses, this method's mean error, and its root-mean-square error in a change, were: density 3% low and 4% (32 cases, and 1 with no value); Young's modulus 14% low and 20% (32 cases); index 7% high and 11% (18 cases); dielectric constant κ 4% high and 24% (8 cases, and 2 with no value); Tauc gap 22% low and 29% (27 cases). Over amorphous materials of all sorts, they were 1% high and 2% for 50 bond lengths, and 1% high and 13% for 53 coordination numbers. Between like materials the Tauc gap did no better than predicting no change. There were too few cases to judge dielectric constant κ. No formation energy or thermal conductivity was compared.", "properties": {"density": {"bar": "met", "least_change_taken_as_resolved": "10%"}, "Young's modulus": {"bar": "missed, with an error in a change of 20%, against a bar of 13% and 44% for predicting no change", "least_change_taken_as_resolved": "22%"}, "refractive index": {"bar": "missed, with an error in a change of 11%, against a bar of 3.5% and 22% for predicting no change", "least_change_taken_as_resolved": "13%"}, "mean bond length": {"bar": "missed, with an error in a change of 2.7% among films, against a bar of 2% and 22% for predicting no change", "least_change_taken_as_resolved": "4%"}, "mean coordination number": {"bar": "missed, with an error in a change of 13% (15% among films), against a bar of 10% and 69% for predicting no change", "least_change_taken_as_resolved": "17%"}}, "failed": {"Tauc gap, between like materials": "an error in a change of 29%, against a bar of 9% and 24% for predicting no change"}}, "atoms_in_the_cell": {"Ga": 26, "Se": 9, "Te": 65}, "density_g_per_cm3": 5.391, "youngs_modulus_gpa": 25.134, "mean_coordination": 2.82, "mean_bond_length_angstrom": 2.655, "formation_energy_ev_per_atom": -0.202, "refractive_index": 3.748, "tauc_gap_ev": 0.884, "bulk_modulus_gpa": 17.915, "shear_modulus_gpa": 9.925, "hse06_gap_between_levels_at_gamma_ev": 0.298, "failures": ["It gave no response to a field. Its gap in r²SCAN is under 0.25 eV, which is too narrow for a finite field."], "structure_from_the_learned_potential": {"cubic_cell_side_angstrom": 14.992, "positions_angstrom": {"Ga": [[9.313, 12.262, 2.336], [13.526, 11.75, 1.115], [6.356, 13.108, 0.146], [6.419, 9.415, 1.217], [9.699, 3.867, 7.395], [14.382, 10.72, 12.825], [3.934, 10.106, 7.982], [7.14, 12.371, 9.043], [3.953, 11.426, 3.028], [6.979, 1.55, 0.722], [14.897, 5.038, 5.153], [13.121, 2.497, 5.591], [2.05, 8.668, 12.359], [9.883, 7.091, 6.575], [3.699, 0.657, 13.047], [9.935, 6.352, 10.541], [12.542, 4.679, 2.369], [11.849, 14.841, 2.463], [6.99, 0.567, 12.115], [6.712, 10.879, 5.279], [11.457, 6.966, 13.495], [3.689, 12.996, 6.395], [10.461, 14.802, 10.503], [14.652, 9.366, 9.134], [4.79, 2.659, 4.292], [5.728, 3.021, 7.81]], "Se": [[11.758, 12.39, 2.758], [12.52, 10.574, 14.314], [5.346, 7.307, 1.098], [5.427, 13.833, 12.932], [4.733, 12.401, 8.558], [12.455, 4.7, 4.773], [5.33, 12.743, 4.585], [4.88, 11.222, 0.746], [5.834, 14.782, 1.702]], "Te": [[8.098, 9.969, 3.218], [3.792, 5.017, 4.894], [1.964, 10.962, 6.488], [9.737, 1.209, 3.243], [11.214, 2.255, 11.117], [1.028, 7.339, 8.194], [8.741, 1.387, 13.856], [0.091, 3.287, 7.064], [10.846, 8.602, 11.481], [14.711, 14.015, 0.428], [12.938, 10.185, 6.09], [7.544, 10.819, 11.078], [8.468, 5.144, 5.507], [7.418, 6.262, 9.693], [1.875, 10.96, 13.564], [8.622, 13.892, 4.241], [1.142, 4.679, 2.838], [6.66, 1.722, 5.794], [7.899, 3.467, 9.355], [5.169, 2.431, 11.613], [0.414, 7.563, 5.53], [3.676, 8.953, 3.813], [8.155, 9.141, 14.241], [14.576, 8.368, 11.536], [0.463, 11.86, 8.873], [13.86, 6.296, 14.283], [1.735, 12.745, 2.893], [9.331, 6.554, 2.571], [11.376, 5.668, 8.371], [0.224, 10.418, 2.62], [8.821, 12.326, 14.766], [13.312, 7.188, 1.858], [11.209, 8.425, 4.703], [1.72, 14.882, 11.521], [14.972, 1.561, 12.786], [10.209, 4.239, 1.384], [14.01, 0.697, 3.871], [2.911, 0.938, 3.731], [12.417, 0.885, 8.951], [10.676, 8.336, 0.788], [5.409, 8.74, 6.06], [12.084, 9.363, 8.686], [2.94, 6.473, 13.432], [11.792, 12.773, 6.489], [4.541, 5.322, 7.53], [13.758, 12.812, 11.272], [12.282, 0.309, 14.939], [9.92, 4.989, 12.753], [5.094, 3.595, 14.965], [10.997, 12.462, 11.313], [2.313, 4.971, 11.21], [2.594, 0.368, 6.459], [8.592, 11.443, 7.017], [14.766, 3.927, 11.317], [14.216, 13.993, 6.244], [2.842, 1.994, 0.163], [3.899, 8.642, 10.194], [6.531, 3.55, 2.42], [7.055, 6.463, 14.27], [14.328, 3.012, 1.494], [4.907, 10.695, 11.828], [7.949, 14.939, 9.636], [8.193, 8.568, 8.052], [4.194, 1.385, 9.15], [10.828, 1.512, 6.647]]}}, "structure_relaxed_by_dft": {"cubic_cell_side_angstrom": 14.936, "positions_angstrom": {"Ga": [[9.256, 12.167, 2.323], [13.451, 11.727, 1.106], [6.335, 13.01, 0.116], [6.39, 9.352, 1.236], [9.639, 3.94, 7.439], [14.335, 10.778, 12.82], [4.0, 10.051, 7.955], [7.164, 12.429, 9.041], [3.903, 11.37, 3.007], [7.593, 1.231, 1.128], [14.804, 5.051, 5.213], [13.013, 2.502, 5.546], [2.079, 8.773, 12.323], [9.842, 7.124, 6.492], [3.657, 0.603, 13.009], [9.853, 6.408, 10.44], [12.578, 4.694, 2.328], [11.734, 14.774, 2.258], [6.932, 0.548, 12.143], [6.68, 10.819, 5.22], [11.475, 6.798, 13.362], [3.742, 12.969, 6.421], [10.389, 14.874, 10.547], [14.6, 9.438, 9.142], [4.983, 2.6, 4.173], [5.637, 2.976, 7.824]], "Se": [[11.695, 12.358, 2.753], [12.451, 10.543, 14.259], [5.278, 7.256, 1.327], [5.377, 13.725, 12.835], [4.767, 12.341, 8.592], [12.389, 4.71, 4.728], [5.309, 12.697, 4.549], [4.841, 11.143, 0.719], [5.908, 14.67, 1.704]], "Te": [[8.093, 9.86, 3.202], [4.044, 5.046, 4.728], [2.023, 10.941, 6.495], [9.563, 1.178, 3.111], [11.205, 2.435, 10.941], [1.0, 7.386, 8.193], [8.761, 1.381, 13.782], [0.021, 3.25, 7.091], [10.875, 8.595, 11.42], [14.642, 13.964, 0.351], [12.96, 10.151, 5.966], [7.684, 10.917, 11.074], [8.39, 5.147, 5.503], [7.302, 6.362, 9.7], [1.867, 11.023, 13.581], [8.629, 13.797, 4.292], [1.333, 4.456, 3.04], [6.679, 1.68, 5.868], [7.79, 3.604, 9.377], [5.152, 2.49, 11.743], [0.433, 7.575, 5.508], [3.713, 8.865, 3.738], [8.019, 8.835, 14.105], [14.551, 8.421, 11.543], [0.529, 11.913, 8.866], [13.857, 6.02, 14.182], [1.68, 12.684, 2.92], [9.313, 6.398, 2.462], [11.345, 5.75, 8.308], [0.195, 10.358, 2.591], [8.792, 12.236, 14.703], [13.359, 7.156, 1.764], [11.214, 8.427, 4.612], [1.647, 0.0, 11.438], [14.74, 1.674, 12.576], [10.292, 4.114, 1.267], [13.848, 0.744, 3.736], [2.966, 0.914, 3.78], [12.388, 0.793, 8.88], [10.548, 8.211, 0.656], [5.443, 8.651, 6.028], [12.038, 9.479, 8.655], [2.883, 6.52, 13.402], [11.775, 12.703, 6.431], [4.143, 5.096, 7.451], [13.701, 12.869, 11.24], [12.171, 0.192, 14.685], [9.859, 4.901, 12.56], [4.29, 3.795, 0.334], [10.941, 12.522, 11.387], [2.301, 5.031, 11.19], [2.643, 0.385, 6.506], [8.582, 11.415, 6.958], [14.616, 4.108, 11.212], [14.194, 13.878, 6.1], [2.786, 1.531, 0.362], [3.889, 8.539, 10.123], [6.465, 3.478, 2.086], [6.817, 6.32, 14.281], [14.415, 3.043, 1.49], [5.075, 10.474, 11.794], [7.892, 0.056, 9.624], [8.123, 8.667, 7.948], [4.182, 1.407, 9.333], [10.752, 1.562, 6.722]]}}, "run_times": ["melt and quench on a learned NEP in LAMMPS, and an anneal on PET-MAD-S 1.6, 6 runs (100 atoms): 1,033 to 1,137 s each on 4 vCPUs (AMD EPYC).", "r²SCAN+rVV10 relaxation in VASP, 6 runs (100 atoms): 623 to 1,225 s each on 16 vCPUs (AMD EPYC, Intel Xeon).", "a step, with no result, 4 runs: 101 to 226 s each on 16 vCPUs (AMD EPYC, Intel Xeon).", "r²SCAN+rVV10 elastic constants in VASP, 6 runs (100 atoms): 939 to 1,833 s each on 16 vCPUs (AMD EPYC, Intel Xeon).", "HSE06 levels in VASP, 4 runs (100 atoms): 285 to 1,735 s each on 16 vCPUs (AMD EPYC).", "r²SCAN optical spectrum in VASP, 4 runs (100 atoms): 628 to 1,023 s each on 16 vCPUs (AMD EPYC, Intel Xeon)."]}